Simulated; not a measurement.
{"step": "cyclo[C(CH)CHCHCHCH]* → CHCHCHCHCCH*", "face": "PtSi(011)", "about": "Part of a network of reactions for the thermal atomic layer deposition of PtSi on itself. The slab was cut from the crystal at rev-vdW-DF2's lattice (a = 5.657, b = 3.626, c = 5.967 Å), and is 8.2 Å thick, with its lowest 50% of atoms held and Si outermost. In rev-vdW-DF2 it had the lowest surface energy of 37 endings of 9 low-index faces that aren't polar, each in its smallest cell, at chemical potentials midway between those of the film's equilibria with its two neighbouring solids. In rev-vdW-DF2's tests of this slab with Cl, CO and an adatom, a finer k-mesh than the energies' moved an energy of adsorption by up to 0.02 eV (1.4%), and more held layers by 0.11 eV (9.7%), where the percentages are of those energies' mean size.", "method": "Plane-wave PAW DFT in our DFT code. rev-vdW-DF2 made the structures and vibrations, from starts that learned potentials proposed, and r²SCAN+rVV10, optB88-vdW and RPBE are single points on those structures. optB88-vdW is close kin to rev-vdW-DF2, so their agreement shows little, and RPBE has no dispersion, so it binds large fragments too weakly. A star marks what is adsorbed. Each fragment is alone in its cell on a clean face, where a film that grows is crowded and rough. Energies are electronic, with no zero-point energy unless they say so. The slab is Pt48Si48, with its lowest 48 atoms held, in a cell of 1.58 nm² by 25 Å, with a dipole correction. Its k-mesh is 2×2 shifted for structures and 2×2 shifted for energies, which are extrapolated from a Gaussian smearing of 0.2 eV. Each energy had a search for lower electronic states. rev-vdW-DF2's also tested for a magnet, and the other methods have spin only where it found one. Wavenumbers are with the slab held still, so by the reduced mass the stretch of a bond to one of its atoms is too low, by up to about half where that atom is much the lighter. Reactants and products are each at their lowest found, and apart, from runs that aren't among those timed here. Atoms count as bonded within 1.22 times the sum of their covalent radii plus 0.1 Å, and hollows of different stacking aren't told apart.", "search": "The learned potential PET-MAD began 18 scans and 40 guesses with the bonds half made, and refined the lowest, which it also tried at 24 other places. Another learned potential climbed from 32 copies of the lowest tops. DFT tried 4 of the lowest paths, and a lower one may exist. Moves between sites and conformers are taken to be faster than the step. One calculator jumped between all these structures, which is the likely cause of any warning on its trajectory's energy.", "known_errors": ["Against 15 barriers of small molecules on Ru, Rh, Ir and NiAl, derived from measurements (three are those of functionals that match molecular beams, one of them RPBE), the mean absolute error was 0.41 eV (46% of the mean size) in rev-vdW-DF2, 0.50 (55%) in r²SCAN+rVV10, 0.35 (39%) in optB88-vdW and 0.16 (18%) in RPBE. On average rev-vdW-DF2 put the 7 from the gas 0.56 eV (77%) too low, the 5 splittings on the surface 0.29 eV (31%) too low and the 3 recombinations 0.28 eV (22%) too high. In rev-vdW-DF2, 29 differences between them of over 0.2 eV (0.87 on average) were 58% off, and 86% had the right sign. So rev-vdW-DF2 missed our pass mark (0.2 eV and 25%, with differences under 50% off and 85% right in sign). RPBE met it. Trends between faces are barely tested. No measured case had a halogen, a precursor or a large ligand, or was on Mo or a silicide.", "A random 162 steps were searched again on PET-MAD alone, about three times as hard and from another seed. In rev-vdW-DF2 its top was over 0.1 eV lower (about 14% of a typical barrier) in 24, and that much higher in 11. Only 10 of the lower ones were converged saddles that lead to the products, and those were at most 0.5 eV lower.", "As a test of the program alone, VASP made r²SCAN+rVV10 single points on the same structures for 1099 steps of smaller fragments without spin. Its barriers differed from our DFT code's by a mean 0.004 eV (0.6% of their mean size), and by at most 0.03."], "outcome": "The top is a saddle that was converged on DFT's forces, with a negative curvature along its mode. DFT relaxations from its two sides gave the structures before and after it. Those could stop at 0.05 eV/Å, so either may be a shelf and no true minimum.", "top_above_the_reactants_eV": {"rev-vdW-DF2": 1.75, "r²SCAN+rVV10": 1.8, "optB88-vdW": 1.66, "RPBE": 1.73, "range": "0.14 eV, 8% of their mean size (0.14 eV without RPBE)"}, "reaction_energy_eV": {"rev-vdW-DF2": 0.41, "r²SCAN+rVV10": 0.27, "optB88-vdW": 0.34, "RPBE": 0.33, "range": "0.14 eV, 41% of their mean size (0.14 eV without RPBE)", "signs": "agree"}, "rates": {"about": "By transition-state theory, at kT/h over the highest in free energy of the top and the two sides, with no tunnelling, diffusion or count of equivalent paths. Where two fragments meet, a constant is per site, and is to be multiplied by both coverages. The adsorbate's atoms vibrate harmonically on a rigid slab, with imaginary modes and those under 50 cm⁻¹ raised to that, which understates the entropy of what is loosely bound.", "°C": [200, 300, 400], "forward": {"rev-vdW-DF2_zero_point_change_to_the_top_eV": -0.13, "rev-vdW-DF2_prefactor_over_the_top_at_300_°C_per_s": "3.5e+13", "log10_rate_constant_per_s": {"rev-vdW-DF2": [-3.8, -0.7, 1.5], "r²SCAN+rVV10": [-4.4, -1.1, 1.1], "optB88-vdW": [-3.0, 0.0, 2.1], "RPBE": [-3.7, -0.5, 1.6], "range": [1.4, 1.1, 1.0], "range_without_RPBE": [1.4, 1.1, 1.0]}}, "backward": {"rev-vdW-DF2_zero_point_change_to_the_top_eV": -0.06, "rev-vdW-DF2_prefactor_over_the_top_at_300_°C_per_s": "3.4e+13", "log10_rate_constant_per_s": {"rev-vdW-DF2": [-0.1, 2.4, 4.1], "r²SCAN+rVV10": [-2.1, 0.7, 2.6], "optB88-vdW": [0.0, 2.4, 4.1], "RPBE": [-0.8, 1.8, 3.6], "range": [2.1, 1.7, 1.5], "range_without_RPBE": [2.1, 1.7, 1.5]}}}, "in_rev-vdW-DF2": {"apart": {"cyclo[C(CH)CHCHCHCH]*": "C to 1 Pt and 1 Si; C to 1 Si", "CHCHCHCHCCH*": "C to 1 Si (×3)"}, "along_the_path": {"before": {"eV_against_the_top_on_the_structures_mesh": -1.75, "parting_C3–C10_Å": 1.51, "bonded": "C to 1 Pt and 1 Si; C to 1 Si"}, "top": {"eV_against_the_top_on_the_structures_mesh": 0.0, "parting_C3–C10_Å": 2.36, "bonded": "C to 1 Si (×2)"}, "after": {"eV_against_the_top_on_the_structures_mesh": -0.24, "parting_C3–C10_Å": 2.9, "bonded": "C to 1 Si (×2)"}}, "at_the_top": {"bonds_to_the_slab_Å": {"C1–Si(s)": [1.83], "C10–Si(s)": [1.82]}, "own_bonds_Å": {"C1–C3": 1.35, "C3–C4": 1.35, "C4–C6": 1.43, "C6–C8": 1.37, "C8–C10": 1.44}, "bader_charge_e": -1.46, "bader_charges_e": {"C1": -0.7, "C3": -0.22, "C4": 0.04, "C6": 0.0, "C8": -0.03, "C10": -0.81}, "work_function_eV": {"clean": 5.07, "with_it": 4.8}, "largest_move_of_a_slab_atom_Å": 0.08, "wavenumbers_cm-1": "373i 48 87 116 152 232 251 300 459 490 557 629 650 655 706 779 804 910 949 1036 1068 1115 1127 1141 1311 1383 1484 1681 3001 3012 3032 3057 3097", "structure_Å": "C1 0.00 0.00 1.68; H2 0.23 0.71 2.48; C3 -0.21 -1.31 1.93; C4 0.12 -2.46 2.57; H5 1.18 -2.63 2.79; C6 -0.84 -3.48 2.84; H7 -0.53 -4.41 3.32; C8 -2.12 -3.30 2.39; H9 -2.83 -4.13 2.39; C10 -2.44 -2.04 1.76; H11 -2.57 -1.14 2.35; Si(s) -0.22 0.52 -0.06; Si(s) -2.68 -2.02 -0.05"}}, "run_times": ["a search for a fragment's poses with the learned potential PET-MAD (107 atoms): 853 s on 16 vCPUs (AMD EPYC).", "a search for a step's saddles with the learned potential PET-MAD (107 atoms): 1,870 s on 16 vCPUs (Intel Xeon).", "rev-vdW-DF2 search for a saddle and its ends in our DFT code, with the learned potential PET-MAD choosing the steps, 2 runs (107 atoms): 1,292 to 2,585 s each on 16 vCPUs (AMD EPYC).", "rev-vdW-DF2 relaxation of a slab in our DFT code (96 atoms): 43 s on 16 vCPUs (AMD EPYC).", "rev-vdW-DF2 single point on a slab in our DFT code, with a search for lower electronic states, 3 runs (96 to 107 atoms): 25 to 440 s each on 16 vCPUs (AMD EPYC).", "r²SCAN+rVV10 single point on a slab in our DFT code, with a search for lower electronic states, 2 runs (96 to 107 atoms): 137 to 225 s each on 16 vCPUs (AMD EPYC, Intel Xeon).", "optB88-vdW single point on a slab in our DFT code, with a search for lower electronic states, 2 runs (96 to 107 atoms): 42 to 88 s each on 16 vCPUs (AMD EPYC, Intel Xeon).", "RPBE single point on a slab in our DFT code, with a search for lower electronic states, 2 runs (96 to 107 atoms): 25 to 158 s each on 16 vCPUs (AMD EPYC, Intel Xeon).", "searches for saddles and their ends with a learned potential, and not DFT (107 atoms): 21 s on one shared H100.", "rev-vdW-DF2 force constants of an adsorbate by finite differences in our DFT code, 2 runs (107 atoms): 2,342 to 2,392 s each on 16 vCPUs (Intel Xeon)."]}